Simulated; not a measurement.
{"formula": "Mn5Rh", "space_group": "Amm2", "property": "Bader charges", "method": {"name": "r²SCAN, with Bader's analysis of the density", "program": "our DFT code", "known_error": "In our tests on over 100 crystals, our DFT code's and VASP's mean charges of an element differed by 0.01 e in the median, and by about 0.3 e at most, in perchlorates, where our DFT code's match a calculation with all the electrons."}, "notes": ["Sites are numbered by element in the order of the structure's list, and are given only where an element's atoms differ by 0.05 e or more.", "A Bader charge is not an oxidation state: in a salt it's usually smaller, and in an alloy it also counts how the atoms share the space.", "Our own script averages the atoms' charges, and gives any maximum of the density on a bond between two like atoms of a non-metal or metalloid to those atoms.", "Electrons between the atoms, as in an electride, count as an atom's unless the density has a maximum there.", "The remaining notes are on the crystal's structure and ground state.", "r²SCAN can give a metal moments that are too large, or that the real one lacks, and can choose the wrong order.", "r²SCAN's large moments on Mn made several metals' volumes over 5% too large in our tests."], "caution": "The crystal's structure or ground state is in some doubt; see the notes after the results.", "structure": {"cell": {"a": 4.436, "b": 8.377, "c": 4.603}, "sites": [["Mn", "2a", 0, 0, 0], ["Mn", "4d", 0, 0.1661, 0.4726], ["Mn", "4e", 0.5, 0.1701, 0.86], ["Rh", "2b", 0.5, 0, 0.3638]], "relaxed_in": "r²SCAN", "starting_structure": "a guess, made by putting other elements into a known structure and scaling its cell"}, "values": {"mean_charges_e": {"Mn": 0.25, "Rh": -1.25}, "charges_of_unlike_sites_e": {"Mn1": 0.2, "Mn2": 0.21, "Mn3": 0.32}, "mean_basin_volumes_Å3": {"Mn": 13.2, "Rh": 19.4}}, "ground_state": {"method": "r²SCAN", "program": "our DFT code", "energy_above_hull_meV_per_atom": 37, "magnetic_order": "antiferromagnetic"}, "notes_on_the_results": {"notes": ["The remaining notes are on the crystal's structure and ground state.", "The crystal's relaxation began in space group P-62m with 6 atoms in the primitive cell, and didn't keep that symmetry.", "Another structure of this formula, one from Alexandria in space group Cmmm, lies 15 meV per atom below the crystal."]}, "run_times": {"this_property": ["Our DFT code, r²SCAN single point with Bader charges (12 atoms, 540 k-points, spin-polarised): 1.7 min on 16 vCPUs (Intel Xeon)."]}}